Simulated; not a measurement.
{"formula": "Co4RhS8", "space_group": "C2/m", "property": "electric field gradients and quadrupole couplings", "method": {"name": "r²SCAN", "program": "dft", "known_error": "In our tests on 74 crystals, 83 quadrupole couplings of various elements lay typically 10% from the measured ones, and within 25% four times in five, though small ones can be far off."}, "notes": ["The gradients are for atoms at rest. Vzz is the tensor's principal value of largest size. A coupling is the size of eQVzz/h, for the isotope's tabulated quadrupole moment Q (Stone, IAEA, INDC(NDS)-0833, 2021). A site's number counts its element's sites in the structure's order."], "caution": "Some of these results are doubtful; see the notes after them.", "structure": {"cell": {"a": 10.488, "b": 6.642, "c": 7.713, "beta": 131.79}, "sites": [["Co", "4g", 0, 0.2684, 0], ["Co", "4i", 0.2736, 0, 0.5089], ["Rh", "2c", 0, 0, 0.5], ["S", "4i", 0.0148, 0, 0.8232], ["S", "4i", 0.4619, 0, 0.166], ["S", "8j", 0.2225, 0.2407, 0.6693]], "relaxed_in": "r²SCAN", "starting_structure": "a calculated one from the Alexandria database"}, "values": {"sites": {"Co1": {"Vzz_1e21_V_per_m2": 3.19, "asymmetry": 0.16, "Vzz_axis": "at 50° to its shortest bond (to S)", "isotope": "59Co", "quadrupole_coupling_size_MHz": 32.4, "highest_NQR_line_MHz": 6.93}, "Co2": {"Vzz_1e21_V_per_m2": -2.19, "asymmetry": 0.11, "Vzz_axis": "at 24° to its shortest bond (to S)", "isotope": "59Co", "quadrupole_coupling_size_MHz": 22.2, "highest_NQR_line_MHz": 4.76}, "Rh": {"Vzz_1e21_V_per_m2": -3.19, "asymmetry": 0.59}, "S1": {"Vzz_1e21_V_per_m2": 6.88, "asymmetry": 0.46, "isotope": "33S", "quadrupole_coupling_size_MHz": 11.6, "highest_NQR_line_MHz": 5.98}, "S2": {"Vzz_1e21_V_per_m2": -4.36, "asymmetry": 0.62, "isotope": "33S", "quadrupole_coupling_size_MHz": 7.31, "highest_NQR_line_MHz": 3.88}, "S3": {"Vzz_1e21_V_per_m2": 4.95, "asymmetry": 0.15, "isotope": "33S", "quadrupole_coupling_size_MHz": 8.3, "highest_NQR_line_MHz": 4.17}}}, "ground_state": {"method": "r²SCAN", "program": "dft", "energy_above_hull_meV_per_atom": 70, "magnetic_order": "none"}, "notes_on_the_results": {"notes": ["By Löwdin's projections, Co1's d orbitals hold 7.75 electrons, and dxy + dx²−y² − (dxz + dyz)/2 − dz² is +0.08, with z along the axis of Vzz; Co2's d orbitals hold 7.78 electrons, and dxy + dx²−y² − (dxz + dyz)/2 − dz² is 0.00, with z along the axis of Vzz. These counts move charge from anions to cations, so they compare only between sites with like neighbours, and to about 0.03 electron. A positive imbalance makes Vzz more positive, but uneven p orbitals, which aren't counted, often outweigh it.", "At Rh, S1, S2 and S3, a coarser mesh of k-points may change the gradient by up to a quarter, or by 0.04 × 10²¹ V/m² where it is small."]}, "run_times": {"this_property": ["r²SCAN single point with electric field gradients, 2 runs (13 atoms): 12 s (448 k-points) and 19 s (10×10×10 k-mesh) on 16 vCPUs (AMD EPYC).", "r²SCAN single point (13 atoms, 448 k-points): 17 s on 16 vCPUs (AMD EPYC).", "Together these used 13 vCPU-minutes."]}}